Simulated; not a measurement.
{"formula": "Fe2Te3Se", "space_group": "Pm", "property": "band gap", "method": {"name": "HSE06, without phonons or spin–orbit coupling", "program": "dft", "known_error": "In our tests HSE06 left no gap in two magnets that are measured to have one of about 1 eV or more."}, "notes": ["The calculation keeps the crystal's symmetry, so it could miss a gap that needs orbitals or charges to order, or atoms to pair.", "The remaining notes are on the crystal's structure and ground state.", "Without a U, r²SCAN can turn an insulating sulfide or selenide with moments into a metal, as r²SCAN did GaV₄S₈ in our tests, though most such metals had no gap in HSE06 either.", "r²SCAN can give a metal moments that are too large, or that the real one lacks, and can choose the wrong order."], "structure": {"cell": {"a": 5.508, "b": 3.966, "c": 6.537, "beta": 90.92}, "sites": [["Fe", "1a", 0, 0, 0], ["Fe", "1b", 0.4805, 0.5, 0.4849], ["Te", "1a", 0.1861, 0, 0.6253], ["Te", "1a", 0.7837, 0, 0.3579], ["Te", "1b", 0.6787, 0.5, 0.8683], ["Se", "1b", 0.2894, 0.5, 0.1192]], "relaxed_in": "r²SCAN", "starting_structure": "a calculated one from the Open Quantum Materials Database"}, "values": {"band_gap_eV": 0.0}, "ground_state": {"method": "r²SCAN", "program": "dft", "energy_above_hull_meV_per_atom": 85, "band_gap_eV": 0.0, "band_gap_with_spin_orbit_eV": 0.0, "magnetic_order": "ferrimagnetic"}, "notes_on_the_results": {"notes": ["Neither spin has a gap at the Fermi level in HSE06.", "The remaining notes are on the crystal's structure and ground state.", "Its opposed Fe moments are equal, as in an antiferromagnet, and it counts as ferrimagnetic only because no symmetry relates their sites."]}, "run_times": {"this_property": ["HSE06 single point with band energies, 2 runs (6 atoms, 96 k-points, bands at 8 k-points, spin-polarised): 8.1 to 8.3 min each on 16 vCPUs (AMD EPYC).", "PBEsol+U single point, 2 runs (6 atoms, 18 k-points, spin-polarised): 9 to 11 s each on 4 vCPUs (AMD EPYC).", "PBEsol+U search for the lowest filling of the orbitals (6 atoms, 18 k-points, spin-polarised, light settings): 20 s on 4 vCPUs (AMD EPYC).", "Together these used 4.4 vCPU-hours."]}}